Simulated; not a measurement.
{"formula": "SrMg2Sb2", "space_group": "P-3m1", "property": "point defect", "of": {"defect": "Mg vacancy"}, "method": {"name": "r²SCAN+rVV10 supercell at one k-point, searched from several starting structures in PBEsol, corrected for its size, and set against HSE06's band edges", "program": "VASP 6.6.1, with our DFT code for the band edges and the permittivity, and pydefect 0.10.1 for the correction"}, "notes": ["Charges from +4 to −2 were calculated, in a supercell of 50 atoms whose images lie 11.3 Å apart. There, at one mean-value k-point, away from Γ, VASP relaxed 27 defect structures with PBEsol, and then, with r²SCAN+rVV10, the best at each charge that the defect held. A relaxation stops, often at its first step in the second functional, once it is predicted to gain under 4 meV more in the first or 8 meV in the second, and that gain is counted. One that runs out of steps may have up to 50 meV left. The size correction (after Kumagai and Oba) uses a static permittivity of 13.2 to 14.6 by axis.", "At a charge of 0 or above, the vacancy's holes can bond the anions around it in many ways. So further starting structures brought those anions together, or moved one towards the empty site. The most promising new structures, if any, were also relaxed in r²SCAN+rVV10, and count where it finds them clearly lower. A still lower one isn't ruled out.", "The remaining notes are on the crystal's structure and ground state.", "The gap in r²SCAN+rVV10 is typically 20 to 30% too narrow, by our tests.", "With spin–orbit coupling a gap in r²SCAN+rVV10 is usually too narrow, so it needn't be nearer the real one than the gap without."], "caution": "Some of these results are doubtful; see the notes after them.", "values": {"host_band_gap_eV": 1.5, "stable_charges": [0, -1, -2], "transition_levels": [{"charges": "0/-1", "above_valence_band_eV": 0.04, "below_conduction_band_eV": 1.47, "kind": "shallow acceptor"}, {"charges": "-1/-2", "above_valence_band_eV": 0.14, "below_conduction_band_eV": 1.36, "kind": "shallow acceptor"}], "formation_energy_with_fermi_level_at_valence_band_top_eV": {"0": 2.43, "-1": 2.46, "-2": 2.6}, "formation_energy_with_fermi_level_in_mid_gap_eV": 1.1, "growth_for_these_energies": {"favours_the_defect": "most", "chemical_potentials_from_elements_at_0_K_eV": {"Mg": -1.1}, "in_equilibrium_with": ["solid SrSb₂ from the Materials Project"]}, "opposite_growth": {"chemical_potentials_from_elements_at_0_K_eV": {"Mg": 0.0}, "in_equilibrium_with": ["elemental Mg"], "adds_to_formation_energy_eV": 1.1}}, "structure": {"cell": {"a": 4.708, "c": 7.821}, "sites": [["Sr", "1a", 0, 0, 0], ["Mg", "2d", "1/3", "2/3", 0.3723], ["Sb", "2d", "1/3", "2/3", 0.7429]], "relaxed_in": "r²SCAN+rVV10", "starting_structure": "a measured one from the Crystallography Open Database"}, "ground_state": {"method": "r²SCAN+rVV10", "program": "our DFT code", "energy_above_hull_meV_per_atom": 0, "magnetic_order": "none"}, "notes_on_the_results": {"notes": ["Aligned by the mean electrostatic potential, HSE06's valence-band top lies 0.18 eV below r²SCAN+rVV10's, and its conduction-band bottom 0.04 eV above r²SCAN+rVV10's, whose gap is 1.28 eV with the supercell's settings. These values leave out spin–orbit coupling, which narrows the ground state's gap by 0.21 eV. Unless it is said below, a deep level stays put while those edges move, so its depth changes by that edge's shift.", "The level (0/−1) is shallow: no deeper state of its hole was found by a search that began in PBEsol, and a hydrogen-like model with a calculated band mass of 0.47 free-electron masses binds it by roughly 0.035 eV. The level (−1/−2) is shallow: no deeper state of its hole was found by a search that began in PBEsol, and a hydrogen-like model with a calculated band mass of 0.47 free-electron masses binds it by roughly 0.14 eV.", "At a charge of −2, its 4 nearest Sb (at first 2.86 to 2.90 Å away) move about 0.05 Å outwards, and its 3 nearest Mg (at first 3.37 Å away) move about 0.2 Å inwards.", "At a charge of 0 it or the atoms near it can rearrange, but the best such structure that was found misses being stable by 0.02 eV where it comes nearest: its 4 nearest Sb (at first 2.86 to 2.90 Å away) move by up to 0.1 Å outwards and 0.8 Å inwards, and its 3 nearest Mg (at first 3.37 Å away) move by up to 0.6 Å outwards and 0.2 Å inwards, and two Sb have formed a bond of 3.11 Å.", "With the Fermi level at the valence-band top, the formation energy is 3.37 eV at a charge of +4, 2.85 eV at +3, 2.61 eV at +2 and 3.23 eV at +1. By these runs those charges are never stable, and in a larger cell the defect may not keep them.", "With the Fermi level less than 0.20 eV below the conduction-band bottom its energy is below zero, so it would form until it had pushed the Fermi level back."], "on_the_method": {"known_error": "This sort of defect wasn't checked systematically, but donors' levels deeper than 0.1 eV were 0.4 eV from measured ones on average, and anion vacancies' 0.6 eV; formation energies were 0.5 eV off for Schottky and Frenkel pairs, nearly all in halides, and a like calculation of neutral oxygen vacancies was 0.8 eV off."}}, "run_times": {"this_property": ["Our DFT code, r²SCAN single point, 2 runs (5 atoms): 5 s (75 k-points) and 7 s (288 k-points) on 4 vCPUs (AMD EPYC).", "Our DFT code, r²SCAN single point with band energies, 2 runs (5 atoms, 75 k-points): 6 s (bands at 22 k-points) and 9 s (bands at 68 k-points) on 4 vCPUs (AMD EPYC).", "Our DFT code, HSE06 single point with band energies (5 atoms, 144 k-points, bands at 1 k-point): 16 s on 16 vCPUs (AMD EPYC).", "Our DFT code, r²SCAN single point with band energies (5 atoms, 144 k-points, bands at 4 k-points): 3 s on 4 vCPUs (AMD EPYC).", "Our DFT code, r²SCAN DFPT Γ-point phonons, permittivity and Born charges with their ground state (5 atoms, 144 k-points, 405-point k-mesh for the density and further k-points of its own for the field's response): 48 s on 16 vCPUs (Intel Xeon).", "pydefect, finite-size charge corrections, 27 runs: 2 to 3 s each on 4 vCPUs (AMD EPYC), summing to 64 s.", "Its runs, timed or not, include those on the perfect crystal, and any on an element, but not those behind its hull of competing phases."]}}